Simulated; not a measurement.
{"formula": "C14H19N7", "space_group": "P-1", "property": "electric field gradients and quadrupole couplings", "method": {"name": "r²SCAN+rVV10", "program": "dft", "known_error": "In our tests on 74 crystals, 83 quadrupole couplings of various elements lay typically 10% from the measured ones, and within 25% four times in five, though small ones can be far off."}, "notes": ["The gradients are for atoms at rest. Vzz is the tensor's principal value of largest size. A coupling is the size of eQVzz/h, for the isotope's tabulated quadrupole moment Q (Stone, IAEA, INDC(NDS)-0833, 2021). A site's number counts its element's sites in the structure's order.", "Our tests had no ²H, and no ¹⁴N in a molecule. Where water or a CH₃, NH₃ or NH₄ group turns, a measured coupling is an average, and can be far smaller.", "The remaining notes are on the crystal's structure and ground state.", "In a crystal of molecules, the gap in r²SCAN+rVV10 was typically 35 to 45% narrower than by G₀W₀ in our tests."], "caution": "Some of these results are doubtful; see the notes after them.", "values": {"sites": {"C1": {"Vzz_1e21_V_per_m2": -2.61, "asymmetry": 0.09}, "C2": {"Vzz_1e21_V_per_m2": -2.38, "asymmetry": 0.0}, "C3": {"Vzz_1e21_V_per_m2": 1.51, "asymmetry": 0.33}, "C4": {"Vzz_1e21_V_per_m2": 2.13, "asymmetry": 0.59}, "C5": {"Vzz_1e21_V_per_m2": 3.28, "asymmetry": 0.35}, "C6": {"Vzz_1e21_V_per_m2": 1.46, "asymmetry": 0.22}, "C7": {"Vzz_1e21_V_per_m2": -1.97, "asymmetry": 0.89}, "C8": {"Vzz_1e21_V_per_m2": -1.62, "asymmetry": 0.93}, "C9": {"Vzz_1e21_V_per_m2": -1.77, "asymmetry": 0.99}, "C10": {"Vzz_1e21_V_per_m2": 3.47, "asymmetry": 0.96}, "C11": {"Vzz_1e21_V_per_m2": 1.44, "asymmetry": 0.26}, "C12": {"Vzz_1e21_V_per_m2": -2.38, "asymmetry": 0.07}, "C13": {"Vzz_1e21_V_per_m2": 3.22, "asymmetry": 0.19}, "C14": {"Vzz_1e21_V_per_m2": 2.19, "asymmetry": 0.57}, "H1": {"Vzz_1e21_V_per_m2": 2.98, "asymmetry": 0.07, "isotope": "2H", "quadrupole_coupling_size_MHz": 0.206, "highest_NQR_line_MHz": 0.158}, "H2": {"Vzz_1e21_V_per_m2": 2.91, "asymmetry": 0.09, "isotope": "2H", "quadrupole_coupling_size_MHz": 0.201, "highest_NQR_line_MHz": 0.155}, "H3": {"Vzz_1e21_V_per_m2": 2.88, "asymmetry": 0.07, "isotope": "2H", "quadrupole_coupling_size_MHz": 0.199, "highest_NQR_line_MHz": 0.153}, "H4": {"Vzz_1e21_V_per_m2": 2.66, "asymmetry": 0.06, "isotope": "2H", "quadrupole_coupling_size_MHz": 0.184, "highest_NQR_line_MHz": 0.141}, "H5": {"Vzz_1e21_V_per_m2": 2.58, "asymmetry": 0.05, "isotope": "2H", "quadrupole_coupling_size_MHz": 0.178, "highest_NQR_line_MHz": 0.136}, "H6": {"Vzz_1e21_V_per_m2": 2.72, "asymmetry": 0.05, "isotope": "2H", "quadrupole_coupling_size_MHz": 0.188, "highest_NQR_line_MHz": 0.144}, "H7": {"Vzz_1e21_V_per_m2": 2.5, "asymmetry": 0.06, "isotope": "2H", "quadrupole_coupling_size_MHz": 0.173, "highest_NQR_line_MHz": 0.132}, "H8": {"Vzz_1e21_V_per_m2": 2.92, "asymmetry": 0.07, "isotope": "2H", "quadrupole_coupling_size_MHz": 0.202, "highest_NQR_line_MHz": 0.155}, "H9": {"Vzz_1e21_V_per_m2": 2.61, "asymmetry": 0.07, "isotope": "2H", "quadrupole_coupling_size_MHz": 0.181, "highest_NQR_line_MHz": 0.139}, "H10": {"Vzz_1e21_V_per_m2": 3.0, "asymmetry": 0.06, "isotope": "2H", "quadrupole_coupling_size_MHz": 0.207, "highest_NQR_line_MHz": 0.159}, "H11": {"Vzz_1e21_V_per_m2": 2.7, "asymmetry": 0.06, "isotope": "2H", "quadrupole_coupling_size_MHz": 0.187, "highest_NQR_line_MHz": 0.143}, "H12": {"Vzz_1e21_V_per_m2": 3.02, "asymmetry": 0.06, "isotope": "2H", "quadrupole_coupling_size_MHz": 0.209, "highest_NQR_line_MHz": 0.16}, "H13": {"Vzz_1e21_V_per_m2": 2.93, "asymmetry": 0.07, "isotope": "2H", "quadrupole_coupling_size_MHz": 0.203, "highest_NQR_line_MHz": 0.155}, "H14": {"Vzz_1e21_V_per_m2": 2.74, "asymmetry": 0.08, "isotope": "2H", "quadrupole_coupling_size_MHz": 0.19, "highest_NQR_line_MHz": 0.146}, "H15": {"Vzz_1e21_V_per_m2": 2.69, "asymmetry": 0.06, "isotope": "2H", "quadrupole_coupling_size_MHz": 0.186, "highest_NQR_line_MHz": 0.142}, "H16": {"Vzz_1e21_V_per_m2": 2.94, "asymmetry": 0.09, "isotope": "2H", "quadrupole_coupling_size_MHz": 0.203, "highest_NQR_line_MHz": 0.157}, "H17": {"Vzz_1e21_V_per_m2": 2.66, "asymmetry": 0.07, "isotope": "2H", "quadrupole_coupling_size_MHz": 0.184, "highest_NQR_line_MHz": 0.141}, "H18": {"Vzz_1e21_V_per_m2": 2.62, "asymmetry": 0.08, "isotope": "2H", "quadrupole_coupling_size_MHz": 0.181, "highest_NQR_line_MHz": 0.139}, "H19": {"Vzz_1e21_V_per_m2": 2.6, "asymmetry": 0.06, "isotope": "2H", "quadrupole_coupling_size_MHz": 0.18, "highest_NQR_line_MHz": 0.138}, "N1": {"Vzz_1e21_V_per_m2": -6.26, "asymmetry": 0.53, "Vzz_axis": "at 88° to its shortest bond (to C)", "isotope": "14N", "quadrupole_coupling_size_MHz": 3.09, "highest_NQR_line_MHz": 2.73}, "N2": {"Vzz_1e21_V_per_m2": -8.48, "asymmetry": 0.85, "Vzz_axis": "at 35° to its shortest bond (to C)", "isotope": "14N", "quadrupole_coupling_size_MHz": 4.19, "highest_NQR_line_MHz": 4.03}, "N3": {"Vzz_1e21_V_per_m2": -5.99, "asymmetry": 0.64, "Vzz_axis": "at 89° to its shortest bond (to C)", "isotope": "14N", "quadrupole_coupling_size_MHz": 2.96, "highest_NQR_line_MHz": 2.7}, "N4": {"Vzz_1e21_V_per_m2": -8.56, "asymmetry": 0.84, "Vzz_axis": "at 34° to its shortest bond (to C)", "isotope": "14N", "quadrupole_coupling_size_MHz": 4.23, "highest_NQR_line_MHz": 4.06}, "N5": {"Vzz_1e21_V_per_m2": -12.2, "asymmetry": 0.01, "Vzz_axis": "at 78° to its shortest bond (to C)", "isotope": "14N", "quadrupole_coupling_size_MHz": 6.03, "highest_NQR_line_MHz": 4.54}, "N6": {"Vzz_1e21_V_per_m2": -6.45, "asymmetry": 0.52, "Vzz_axis": "at 88° to its shortest bond (to C)", "isotope": "14N", "quadrupole_coupling_size_MHz": 3.19, "highest_NQR_line_MHz": 2.81}, "N7": {"Vzz_1e21_V_per_m2": -8.49, "asymmetry": 0.83, "Vzz_axis": "at 35° to its shortest bond (to C)", "isotope": "14N", "quadrupole_coupling_size_MHz": 4.2, "highest_NQR_line_MHz": 4.01}}}, "structure": {"cell": {"a": 8.594, "b": 9.251, "c": 10.009, "alpha": 80.11, "beta": 66.04, "gamma": 87.67}, "sites": [["C", "2i", 0.0346, 0.454, 0.2189], ["C", "2i", 0.0842, 0.8552, 0.1107], ["C", "2i", 0.0887, 0.8044, 0.9872], ["C", "2i", 0.1617, 0.7514, 0.4314], ["C", "2i", 0.1824, 0.7235, 0.5783], ["C", "2i", 0.2019, 0.4419, 0.1221], ["C", "2i", 0.2367, 0.2932, 0.1527], ["C", "2i", 0.2626, 0.7892, 0.9021], ["C", "2i", 0.2874, 0.2997, 0.4726], ["C", "2i", 0.3097, 0.9159, 0.1971], ["C", "2i", 0.3186, 0.1489, 0.4828], ["C", "2i", 0.353, 0.1139, 0.6077], ["C", "2i", 0.3737, 0.2597, 0.79], ["C", "2i", 0.4423, 0.6896, 0.257], ["H", "2i", -0.0173, 0.784, 0.9608], ["H", "2i", 0.0198, 0.1139, 0.7943], ["H", "2i", 0.0488, 0.4544, 0.7609], ["H", "2i", 0.0672, 0.8357, 0.4382], ["H", "2i", 0.1105, 0.6513, 0.4158], ["H", "2i", 0.2305, 0.8243, 0.5932], ["H", "2i", 0.2222, 0.9982, 0.2492], ["H", "2i", 0.2539, 0.3704, 0.3911], ["H", "2i", 0.2699, 0.6353, 0.5808], ["H", "2i", 0.285, 0.5285, 0.0413], ["H", "2i", 0.2875, 0.3421, 0.8436], ["H", "2i", 0.315, 0.0759, 0.411], ["H", "2i", 0.3233, 0.7512, 0.7969], ["H", "2i", 0.3549, 0.2381, 0.1039], ["H", "2i", 0.3424, 0.1564, 0.8685], ["H", "2i", 0.3847, 0.0123, 0.6607], ["H", "2i", 0.4142, 0.5958, 0.3469], ["H", "2i", 0.4342, 0.9689, 0.1276], ["H", "2i", 0.4303, 0.6506, 0.1638], ["N", "2i", 0.0204, 0.6815, 0.7016], ["N", "2i", 0.1012, 0.2185, 0.2601], ["N", "2i", 0.2474, 0.8675, 0.0948], ["N", "2i", 0.3013, 0.3542, 0.5825], ["N", "2i", 0.3226, 0.8041, 0.3103], ["N", "2i", 0.3398, 0.2384, 0.6643], ["N", "2i", 0.359, 0.8276, 0.9673]], "relaxed_in": "r²SCAN+rVV10", "starting_structure": "a measured one from the Crystallography Open Database"}, "ground_state": {"method": "r²SCAN+rVV10", "program": "dft", "energy_above_hull_meV_per_atom": 235, "magnetic_order": "none"}, "notes_on_the_results": {"notes": ["By Löwdin's projections, N4's p orbital along the axis of Vzz holds 1.54 electrons, and the two across it 1.13 each on average; N5's p orbital along the axis of Vzz holds 1.71 electrons, and the two across it 1.13 each on average; N7's p orbital along the axis of Vzz holds 1.53 electrons, and the two across it 1.14 each on average. These counts move charge from anions to cations, so they compare only between sites with like neighbours, and to about 0.03 electron. In our tests such counts followed large changes of a gradient, but not always those of about 10%.", "Where the asymmetry is near 1, Vzz's sign and axis say little."]}, "run_times": {"this_property": ["r²SCAN+rVV10 single point with electric field gradients (80 atoms, 64 k-points): 33 s on 16 vCPUs (AMD EPYC).", "r²SCAN+rVV10 single point (80 atoms, 64 k-points): 61 s on 16 vCPUs (AMD EPYC).", "Together these used 25 vCPU-minutes."]}}